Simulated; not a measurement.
{"formula": "LaPdP", "space_group": "P6_3/mmc", "property": "orbital make-up of the electronic states", "method": {"name": "r²SCAN, with Löwdin's projections of the states", "program": "our DFT code", "known_error": "In our tests on 61 crystals, our DFT code and VASP agreed within 0.05 eV on a centre and 1 point on a share nine times in ten, but another choice of orbitals often changes a share by 10 to 60% of itself, and typically moves a centre by 0.1 eV, or by 0.3 for an early metal's d and 0.7 for a metal's p."}, "notes": ["Our DFT code projects the states on free atoms' orbitals, made orthogonal by Löwdin's method, and our own script averages over energy, so counts and shares are approximate.", "A shell's centre is the mean energy of the middle 80% of its filled states, over all its element's atoms, and its marks are the means around their 10% and 90% points. Its count includes its share of the bonds, so a formally empty shell has one too.", "Energies are from the Fermi level, and states are counted down to −12 eV, or −17 for La 5d and P 3p. A shell may have gaps between its marks, so its centre is a mean and needn't be a level. Weight in a distant band can pull a mark far out, and the centre too.", "Densities of states are of both spins, and are converged to about 5%, except beside narrow peaks and in dips. Those at the Fermi level are averaged over about 0.1 eV, so beside a steep edge they take in its tail.", "The rest of the states lies in shells that aren't named, such as most elements' outer s, or in no orbital, as between the atoms. Most metals' empty p shells aren't projected on, so their neighbours' counts and shares take in part of that weight.", "The d shell of La is wide enough to take in part of the neighbours' states, so its weight in the filled states and at the Fermi level can be too high.", "The f shell of La is empty in the free atom, so its count is mixed in from other states, and its weight in the filled states and at the Fermi level depends much on the projection."], "structure": {"cell": {"a": 4.28, "c": 7.992}, "sites": [["La", "2a", 0, 0, 0], ["Pd", "2c", "1/3", "2/3", 0.25], ["P", "2d", "1/3", "2/3", 0.75]], "relaxed_in": "r²SCAN", "starting_structure": "a calculated one from the Materials Project"}, "values": {"filled_shells": {"La 5d": {"electrons_per_atom": 2.0, "centre_eV": -3.28, "lower_mark_eV": null, "upper_mark_eV": -1.1}, "La 4f": {"electrons_per_atom": 0.2, "centre_eV": -2.37, "lower_mark_eV": -5.4, "upper_mark_eV": -0.7}, "Pd 4d": {"electrons_per_atom": 9.2, "centre_eV": -3.79, "lower_mark_eV": -5.3, "upper_mark_eV": -2.0}, "P 3p": {"electrons_per_atom": 3.8, "centre_eV": -3.44, "lower_mark_eV": -5.5, "upper_mark_eV": -1.3}}, "states_at_the_fermi_level_per_eV_per_atom": 0.16, "mean_states_per_eV_per_atom_in_ranges_from_the_fermi_level": {"−1.5 to 0 eV": 0.36, "−0.3 to 0 eV": 0.092, "0 to 0.3 eV": 0.5, "0 to 1.5 eV": 0.48}, "shares_at_the_fermi_level_percent": {"La 5d": 58, "P 3p": 15, "Pd 4d": 9, "La 4f": 5, "the rest": 12}, "states_at_the_fermi_level_per_eV_per_atom_of_its_element": {"La 5d": 0.27, "La 4f": 0.026, "Pd 4d": 0.043, "P 3p": 0.071}}, "ground_state": {"method": "r²SCAN", "program": "our DFT code", "energy_above_hull_meV_per_atom": 0, "magnetic_order": "none"}, "notes_on_the_results": {"notes": ["Part of La 5d lies far down, among the s bands, which pull its lower mark down to −8.3 eV, so that isn't given as a value.", "Within 1.5 eV of the Fermi level the density of states, per eV and atom and averaged over about 0.1 eV, is highest (1.33) at −1.40 eV. It stays above half of that from −2.68 to −1.27 eV. Within 1.5 eV of the Fermi level it is lowest (0.080) at −0.20 eV."]}, "run_times": {"this_property": ["Our DFT code, r²SCAN single point with density of states (6 atoms, 500 k-points, 2,916-point k-mesh for the density of states): 12 s on 4 vCPUs (AMD EPYC)."]}}